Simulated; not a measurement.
{"formula": "Na3CaB5O10", "space_group": "P-1", "property": "effective masses", "method": {"name": "r²SCAN without spin–orbit coupling or phonons, as the bare bands' conductivity masses, averaged over each edge's carriers at 300 K", "program": "The DFT code and BoltzTraP2 26.3.1", "known_error": "We have no test on bands as narrow as its holes', whose masses depend strongly on the functional, and whose real carriers often hop as small polarons, while in our tests the electrons' masses of 12 semiconductors were 8% off HSE06's."}, "notes": ["A carrier's mass is the harmonic mean over directions.", "The distance to the next band is the least at one k-point, among the states within 0.1 eV of the edge.", "A density-of-states mass gives the effective density of states at 300 K, and can lie under the conductivity mass where a band isn't parabolic.", "Coordinates of k are in the reciprocal axes of the conventional cell.", "The remaining notes are on the crystal's structure and ground state.", "The gap in r²SCAN is typically 20 to 30% too narrow, by our tests."], "structure": {"cell": {"a": 7.297, "b": 7.541, "c": 9.712, "alpha": 69.72, "beta": 80.8, "gamma": 61.25}, "sites": [["Na", "2i", 0.0283, 0.2349, 0.2498], ["Na", "2i", 0.2887, 0.7216, 0.4496], ["Na", "2i", 0.4518, 0.7069, 0.8261], ["Ca", "2i", 0.0384, 0.749, 0.1165], ["B", "2i", 0.2165, 0.0579, 0.6003], ["B", "2i", 0.2648, 0.3677, 0.4395], ["B", "2i", 0.3161, 0.3887, 0.913], ["B", "2i", 0.3465, 0.8947, 0.1288], ["B", "2i", 0.3473, 0.2354, 0.7102], ["O", "2i", 0.1419, 0.0069, 0.0994], ["O", "2i", 0.2013, 0.2108, 0.4616], ["O", "2i", 0.1995, 0.8853, 0.6189], ["O", "2i", 0.2176, 0.5439, 0.9721], ["O", "2i", 0.2255, 0.3697, 0.8068], ["O", "2i", 0.2511, 0.0997, 0.7217], ["O", "2i", 0.259, 0.505, 0.3075], ["O", "2i", 0.3388, 0.3742, 0.5602], ["O", "2i", 0.4322, 0.8969, 0.244], ["O", "2i", 0.4756, 0.7599, 0.0467]], "relaxed_in": "r²SCAN", "starting_structure": "a calculated one from the Materials Project"}, "values": {"electron_mass_mₑ": 0.57, "electron_masses_by_direction_mₑ": {"at 18° from the normal to the bc plane": 0.5, "at 30° from [11−1]": 0.56, "at 20° from c": 0.68}, "electron_density_of_states_mass_mₑ": 0.57, "effective_density_of_conduction_states_at_300_K_per_cm3": 1.1e+19, "conduction_bottom_at": "Γ", "distance_to_the_next_conduction_band_eV": 1.37, "hole_mass_mₑ": 14, "hole_masses_by_direction_mₑ": {"at 5° from [11−1]": 10, "at 11° from [101]": 11, "at 20° from [1−10]": 40}, "hole_density_of_states_mass_mₑ": 8.9, "effective_density_of_valence_states_at_300_K_per_cm3": 6.7e+20, "valence_top_at": "zone-boundary point k = (0.5, 0, −0.5)", "distance_to_the_next_valence_band_eV": 0.11}, "ground_state": {"method": "r²SCAN", "program": "dft", "energy_above_hull_meV_per_atom": 3, "magnetic_order": "none"}, "run_times": {"this_property": ["r²SCAN single point with band energies, 5 runs (38 atoms, 24 k-points): from 20 s (bands at 74 k-points) to 49 s (bands at 320 k-points) on 16 vCPUs (AMD EPYC), summing to 3.1 min.", "BoltzTraP2, band interpolation and Boltzmann transport (38 atoms, 5 bands, 548 irreducible k-points): 6 s on 4 vCPUs (AMD EPYC).", "Together these used 50 vCPU-minutes."]}}